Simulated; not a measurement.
{"formula": "Ag2Al2Te3Se", "space_group": "C2", "property": "point defect", "of": {"defect": "Si on Al's site"}, "method": {"name": "DD-RSH-CAM supercell at one k-point, with the atoms held where r²SCAN+rVV10 left them after a search in PBEsol, and corrected for its size", "program": "VASP 6.6.1, with our DFT code for the band gap and the permittivities, and pydefect 0.10.1 for the correction", "known_error": "Seventeen donors' levels were 0.19 eV from measured ones on average, but the six deeper than 0.1 eV were 0.4 off and the worst 1.7."}, "notes": ["Charges from +1 to −3 were calculated, in a supercell of 48 atoms whose images lie 11.6 Å apart. There, at one mean-value k-point, away from Γ, VASP relaxed 21 defect structures with PBEsol, and then, with r²SCAN+rVV10, the best at each charge that the defect held. A relaxation stops, often at its first step in the second functional, once it is predicted to gain under 4 meV more in the first or 8 meV in the second, and that gain is counted. One that runs out of steps may have up to 50 meV left. The size correction (after Kumagai and Oba) uses a static permittivity of 9.1 to 9.4 by axis.", "Only the nearest neighbours are listed, so longer bonds may be left out.", "The remaining notes are on the crystal's structure and ground state.", "r²SCAN+rVV10 puts Cu's and Ag's filled d levels too high, so such a compound's gap is typically 0.6 to 1.1 eV too narrow, and can close.", "With spin–orbit coupling a gap in r²SCAN+rVV10 is usually too narrow, so it needn't be nearer the real one than the gap without."], "caution": "Some of these results are doubtful; see the notes after them.", "values": {"host_band_gap_eV": 2.47, "stable_charges": [1, -1], "further_charges_may_be_stable": true, "transition_levels": [{"charges": "+1/-1", "above_valence_band_eV": 1.79, "below_conduction_band_eV": 0.68}]}, "structure": {"cell": {"a": 13.175, "b": 6.289, "c": 6.218, "beta": 117.11}, "sites": [["Ag", "4c", 0.1188, 0, 0.8582], ["Al", "4c", 0.1205, 0.4774, 0.3822], ["Te", "2a", 0, 0.7102, 0], ["Te", "4c", 0.25, 0.7346, 0.7307], ["Se", "2b", 0, 0.27, 0.5]], "relaxed_in": "r²SCAN+rVV10", "starting_structure": "a calculated one from the Open Quantum Materials Database"}, "ground_state": {"method": "r²SCAN+rVV10", "program": "our DFT code", "energy_above_hull_meV_per_atom": 15, "magnetic_order": "none"}, "notes_on_the_results": {"notes": ["VASP then ran DD-RSH-CAM on five of the defect's structures and on the perfect cell, with the atoms held. Those are the states that were stable in r²SCAN or might become so, and the hybrid hasn't tested any other charge. The valence-band top is the perfect cell's highest level, moved by r²SCAN's step from its k-point to the true top, and the gap of 2.5 eV is DD-RSH-CAM's by our DFT code. These values leave out spin–orbit coupling, which narrows the ground state's gap by 0.13 eV. DD-RSH-CAM's share of exact exchange falls from 100% at short range to 14% at long range, which is the inverse of the crystal's electronic permittivity, and is half way between at 0.4 Å.", "As the Fermi level rises through the gap, the defect's charge goes from +1 to −1. (+1/−1) lies 1.79 eV above the valence-band top and 0.68 eV below the conduction-band bottom. It takes more than one electron at once, but there the charge 0 lies 0.01 eV higher, so near that a negative U isn't shown.", "Counting from the valence-band top, the study from r²SCAN+rVV10's energies, in HSE06's gap of 2.1 eV, has (+1/−1) at 1.50 eV. That puts (+1/−1) 0.57 eV below HSE06's conduction-band bottom.", "At a charge of +1, it has 1 Se at 2.33 Å and 3 Te at 2.55 Å, where Al had 1 Se at 2.41 Å and 3 Te at 2.62 Å. At a charge of −1, it has 1 Se at 2.50 Å, 2 Te at 2.69 Å and 2 Ag at 2.75 to 3.04 Å, where Al had 1 Se at 2.41 Å and 3 Te at 2.62 Å (of which 1 Te is now 4.05 Å away), and lies 1.7 Å off the site.", "At a charge of −3 at least one starting structure didn't settle, or rearranged the whole cell, and is left out."]}, "run_times": {"this_property": ["Our DFT code, r²SCAN DFPT permittivity and Born charges with their ground state (8 atoms, 72 k-points, 6×6×6 k-mesh for the density and further k-points of its own for the field's response): 59 s on 16 vCPUs (AMD EPYC).", "Our DFT code, RPA@r²SCAN dielectric matrix at one q-point with its ground state (8 atoms, 4 k-points, 957 empty bands, 150 eV screening cutoff): 23 s on 16 vCPUs (AMD EPYC).", "Our DFT code, DD-RSH-CAM single point (8 atoms, 50 k-points): 1.7 min on 16 vCPUs (AMD EPYC).", "Our DFT code, DD-RSH-CAM's screened stand-in single point with band energies (8 atoms, 50 k-points, bands at 3 k-points): 2.2 min on 16 vCPUs (AMD EPYC).", "Our DFT code, r²SCAN single point, 2 runs (8 atoms): 12 s (48 k-points) and 15 s (180 k-points) on 4 vCPUs (AMD EPYC).", "Our DFT code, r²SCAN single point with band energies, 3 runs (8 atoms): from 7 s (48 k-points, bands at 5 k-points) to 23 s (75 k-points, bands at 4 k-points) on 4 vCPUs, summing to 46 s.", "Our DFT code, HSE06 single point with band energies (8 atoms, 50 k-points, bands at 3 k-points): 1.7 min on 16 vCPUs (AMD EPYC).", "Our DFT code, r²SCAN DFPT Γ-point phonons, permittivity and Born charges with their ground state (8 atoms, 72 k-points, 6×6×6 k-mesh for the density and further k-points of its own for the field's response): 6 s on one H100 GPU.", "pydefect, finite-size charge corrections, 34 runs: 2 to 3 s each on 4 vCPUs, summing to 83 s.", "Its runs, timed or not, include those on the perfect crystal, and the semilocal search for the defect's structures."]}}